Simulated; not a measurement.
{"material": "amorphous SiO₂/largely crystalline HfO₂ with an oxide layer of 75% Nb and 25% Mo", "family": "dipole layers between amorphous silica and largely crystalline hafnia", "design": {"dopant": "Mo", "codopant": "Nb", "share": 75}, "added_cations_1e14_per_cm2": {"Mo": 1.81, "Nb": 5.44}, "method": "Learned potentials made this structure. NEP89 quenched the two films, and PET-MAD relaxed them, and then, with every mass set to 25 u, melted the middle of the stack at 5000 K, held it at 3200 K for 4.5 ps, cooled it to 1400 K in 9 ps and then to 100 K, and relaxed it. r²SCAN at 500 eV (PAW, Γ point, dipole correction) then relaxed it for up to 12 steps, towards 0.12 eV/Å. Atoms tagged 0 stayed where the potentials put them, and those tagged 2 moved as one body. The undoped stacks' and crystalline oxides' values were calculated beforehand in the DFT code, with the same PAW files. A threshold shift is the vacuum step of a blank, which is the same stack with a layer of HfO₂, less this stack's.", "check_against_measurements": "This method missed its check: for six elements, differences between mean shifts were 0.32 V off, where 0.25 was allowed and predicting no change gives 0.44. That supports a large change's direction, and not its size. The other quantities are unchecked. No measured shift was compared for Mo. No measured shift was compared for Nb.", "limits": "There is no silicon channel, gate metal or fixed charge, and the layer was put at the interface by hand. The potentials have no explicit long-range electrostatics. PET-MAD's energies favour large dipoles more than r²SCAN's do, so it probably exaggerates differences between layers. The slab's free faces can set its gap. The melt's height is fixed by an assumed volume for each oxide, which the added thickness mostly repeats.", "note": "This is one small glass. Its step scatters from glass to glass by 0.6 to 1.2 V, depending on the layer, so only the mean of many is a prediction. A state's shares are as the DFT code divides it among the atoms, and another division would give other shares.", "zero_of_the_shifts": "The blank only adds HfO₂ to HfO₂, which should shift nothing, yet its vacuum step lies 0.26 ± 0.05 V from that of the stack with no layer, for an unknown cause. So the zero of these shifts is unsure by about that much, and those from the blank were mostly more negative than the measured ones. This layer's mean shift is negative from the blank and positive from the stack with no layer, so the calculation doesn't show which way it moves a threshold.", "threshold_shift_of_all_cells_V": {"mean": -0.178, "standard_error": 0.065, "cells": 124, "mean_from_the_stack_with_no_layer": 0.084}, "r2SCAN": {"vacuum_step_hafnia_less_silica_eV": -1.189, "slab_gap_eV": 2.327, "highest_filled_state_shares": {"O": 0.95, "Si": 0.0, "Hf": 0.05, "Nb": 0.0, "Mo": 0.0}, "lowest_empty_state_shares": {"O": 0.39, "Si": 0.01, "Hf": 0.02, "Nb": 0.04, "Mo": 0.55}, "threshold_shift_V": -0.588, "largest_force_left_eV_per_angstrom": 0.074, "dopants": {"Mo": {"effective_coordination_number": 4.16, "oxygen_bond_angstrom": 1.806, "share_of_its_oxygens_on_Si": 0.11, "share_of_its_oxygens_on_Hf": 0.56}, "Nb": {"effective_coordination_number": 4.4, "oxygen_bond_angstrom": 1.904, "share_of_its_oxygens_on_Si": 0.33, "share_of_its_oxygens_on_Hf": 0.5}}, "Si_O_Si_bridges": 43, "oxygens_on_one_Si": 10, "O_O_bonds": 0}, "structure_from_the_learned_potentials": {"cell_angstrom": [10.5, 10.5, 31.0], "elements": "O O Si O Si Si Si O O O O Si O O O O O O O Si O Si O Si O Si Si O O Si O Si O O O O O Si O O Si O Si Si O O Si O O O O Si Si O O O Si O Si O O O O O O O O Si O Si Si O O O O O Hf O O Hf Hf Hf O O Hf O O O O O Hf O O Hf Hf Hf Hf O O O O O Hf O Hf O O O Hf O O O O O O O Hf Hf Hf Hf Hf O Hf Hf O O O O O O Hf O O Hf O O O Hf O O Hf O O O O O O O O Nb O Nb Mo Mo Nb O O O O O O Nb O O O O O Nb O O O Nb O", "tags": "10101110010010010110101010010010010000111011101000000100111001110110001011212111111121122221121212111121122121122222111111212111111121111221111111111111111111111111111111111", "positions_angstrom": [[3.468, 1.277, 10.267], [4.858, 1.587, 7.904], [5.09, 7.011, 9.739], [4.294, 5.002, 6.983], [10.014, 1.608, 11.061], [2.601, 1.089, 11.632], [0.306, 9.421, 15.774], [9.667, 4.363, 6.387], [8.791, 8.791, 8.53], [1.064, 1.53, 11.417], [9.619, 6.216, 8.05], [8.195, 3.984, 7.008], [4.477, 6.342, 11.049], [8.882, 0.385, 5.436], [7.023, 5.058, 6.652], [9.826, 3.144, 10.578], [2.601, 3.229, 6.171], [2.466, 10.032, 12.03], [7.292, 2.572, 10.726], [2.325, 1.642, 6.272], [8.84, 6.965, 19.09], [7.65, 1.052, 6.282], [8.3, 3.688, 16.297], [9.894, 7.629, 8.787], [1.282, 7.884, 12.596], [5.708, 5.776, 7.239], [1.197, 8.036, 6.511], [10.015, 5.974, 12.526], [0.794, 8.129, 8.108], [0.125, 5.529, 6.957], [5.992, 8.267, 10.225], [8.999, 10.402, 8.536], [2.305, 1.253, 7.875], [0.852, 9.859, 14.304], [0.942, 1.291, 5.529], [7.701, 0.554, 7.834], [5.988, 5.991, 8.827], [3.509, 1.893, 8.782], [7.932, 7.688, 11.897], [5.867, 3.97, 14.977], [3.832, 5.495, 12.247], [0.524, 9.231, 5.658], [6.718, 8.752, 11.589], [1.944, 9.18, 13.285], [7.598, 8.696, 17.626], [8.339, 3.732, 8.605], [1.076, 6.306, 12.785], [3.242, 3.494, 8.791], [4.696, 9.592, 7.348], [5.389, 7.23, 6.578], [7.774, 2.646, 6.229], [4.857, 0.524, 6.646], [4.173, 8.086, 7.255], [8.179, 5.214, 10.832], [3.883, 7.493, 8.749], [3.593, 0.827, 5.663], [8.354, 3.713, 10.202], [1.378, 6.004, 14.362], [8.966, 6.525, 11.404], [1.544, 5.079, 7.617], [6.196, 0.616, 5.748], [8.981, 1.376, 12.318], [3.356, 1.825, 12.839], [9.947, 7.271, 10.346], [0.556, 6.672, 5.89], [9.452, 0.518, 9.971], [2.203, 5.444, 11.997], [10.387, 0.167, 6.016], [2.803, 8.039, 6.395], [2.924, 4.26, 7.386], [7.406, 1.371, 11.857], [10.269, 0.291, 7.626], [5.066, 2.705, 22.305], [7.832, 2.637, 21.091], [6.115, 4.436, 23.741], [9.908, 4.332, 18.669], [1.84, 6.182, 24.717], [5.06, 6.155, 22.318], [6.791, 6.067, 17.195], [1.888, 6.473, 20.835], [6.936, 6.502, 19.259], [4.975, 0.379, 16.774], [2.24, 2.984, 18.825], [8.464, 8.056, 22.683], [9.525, 0.933, 24.495], [5.295, 9.165, 15.797], [8.454, 1.078, 18.847], [6.113, 0.935, 23.748], [8.311, 2.683, 24.842], [3.17, 7.934, 24.679], [7.003, 6.188, 23.122], [0.596, 2.713, 16.496], [3.357, 8.166, 20.947], [1.84, 9.679, 24.721], [4.103, 7.891, 22.891], [7.004, 2.684, 23.123], [1.842, 2.347, 20.821], [8.309, 6.178, 24.838], [7.734, 6.102, 21.164], [3.768, 6.849, 16.137], [4.743, 2.986, 19.663], [0.749, 0.811, 21.778], [9.527, 4.434, 24.482], [5.714, 0.376, 18.623], [6.577, 2.061, 19.504], [3.166, 0.931, 24.668], [0.088, 2.675, 23.779], [6.246, 8.161, 20.094], [7.003, 9.685, 23.126], [8.546, 4.383, 22.747], [2.62, 6.198, 22.821], [8.309, 9.679, 24.848], [0.088, 6.181, 23.782], [0.087, 9.679, 23.79], [6.113, 7.935, 23.749], [0.8, 4.428, 25.555], [4.078, 4.429, 22.834], [4.113, 0.929, 22.859], [5.01, 9.652, 20.107], [8.965, 4.379, 20.464], [10.102, 4.424, 16.838], [4.216, 4.468, 17.342], [9.525, 7.934, 24.491], [9.462, 7.617, 20.882], [3.168, 4.435, 24.667], [0.008, 5.782, 20.878], [3.292, 0.66, 20.866], [2.627, 9.69, 22.892], [10.399, 2.896, 20.765], [6.031, 2.449, 17.426], [2.569, 7.824, 17.889], [5.057, 9.622, 22.316], [0.8, 0.934, 25.564], [9.408, 1.039, 20.857], [6.482, 0.478, 20.905], [9.688, 9.582, 20.48], [2.831, 4.416, 20.951], [1.839, 2.68, 24.715], [0.799, 7.928, 25.562], [8.543, 0.773, 22.715], [1.574, 9.632, 20.942], [5.048, 5.626, 19.653], [7.283, 4.234, 19.144], [2.613, 2.624, 22.799], [7.272, 0.534, 16.256], [6.349, 1.81, 12.993], [3.25, 8.823, 14.154], [10.466, 0.162, 16.839], [9.231, 8.923, 15.718], [8.463, 10.346, 17.331], [1.311, 8.194, 19.375], [7.978, 7.346, 16.172], [2.769, 5.455, 15.448], [3.877, 4.461, 19.081], [4.84, 2.668, 13.741], [5.673, 8.642, 12.844], [7.075, 10.328, 11.405], [4.584, 4.108, 12.401], [1.331, 8.406, 16.45], [2.6, 6.023, 18.938], [2.968, 0.827, 16.99], [4.923, 7.985, 14.436], [3.231, 3.908, 14.821], [0.794, 7.979, 21.813], [1.002, 0.782, 19.344], [4.727, 1.52, 15.164], [9.365, 6.192, 16.013], [1.496, 1.612, 17.693], [1.59, 5.234, 16.729], [4.036, 6.279, 13.697], [3.93, 9.139, 18.317], [6.55, 4.053, 16.674], [6.831, 7.204, 14.762]]}, "structure_after_r2SCAN": {"cell_angstrom": [10.5, 10.5, 31.0], "elements": "O O Si O Si Si Si O O O O Si O O O O O O O Si O Si O Si O Si Si O O Si O Si O O O O O Si O O Si O Si Si O O Si O O O O Si Si O O O Si O Si O O O O O O O O Si O Si Si O O O O O Hf O O Hf Hf Hf O O Hf O O O O O Hf O O Hf Hf Hf Hf O O O O O Hf O Hf O O O Hf O O O O O O O Hf Hf Hf Hf Hf O Hf Hf O O O O O O Hf O O Hf O O O Hf O O Hf O O O O O O O O Nb O Nb Mo Mo Nb O O O O O O Nb O O O O O Nb O O O Nb O", "tags": "10101110010010010110101010010010010000111011101000000100111001110110001011212111111121122221121212111121122121122222111111212111111121111221111111111111111111111111111111111", "positions_angstrom": [[3.449, 1.23, 10.253], [4.858, 1.587, 7.904], [5.063, 6.968, 9.757], [4.294, 5.002, 6.983], [10.027, 1.562, 11.072], [2.609, 1.012, 11.637], [0.352, 8.993, 15.801], [9.667, 4.363, 6.387], [8.791, 8.791, 8.53], [1.072, 1.462, 11.428], [9.619, 6.216, 8.05], [8.195, 3.984, 7.008], [4.443, 6.21, 11.017], [8.882, 0.385, 5.436], [7.023, 5.058, 6.652], [9.833, 3.095, 10.58], [2.601, 3.229, 6.171], [2.468, 9.966, 12.086], [7.317, 2.493, 10.736], [2.325, 1.642, 6.272], [8.777, 6.495, 19.122], [7.65, 1.052, 6.282], [8.39, 3.244, 16.425], [9.894, 7.629, 8.787], [1.487, 7.68, 12.459], [5.708, 5.776, 7.239], [1.197, 8.036, 6.511], [10.069, 5.873, 12.455], [0.794, 8.129, 8.108], [0.125, 5.529, 6.957], [5.95, 8.197, 10.324], [8.999, 10.402, 8.536], [2.305, 1.253, 7.875], [0.865, 9.449, 14.325], [0.942, 1.291, 5.529], [7.701, 0.554, 7.834], [5.988, 5.991, 8.827], [3.509, 1.893, 8.782], [7.97, 7.607, 11.913], [5.965, 3.658, 15.115], [3.866, 5.335, 12.233], [0.524, 9.231, 5.658], [6.742, 8.659, 11.659], [2.027, 8.97, 13.267], [7.621, 8.337, 17.65], [8.339, 3.732, 8.605], [1.14, 6.135, 12.714], [3.242, 3.494, 8.791], [4.696, 9.592, 7.348], [5.389, 7.23, 6.578], [7.774, 2.646, 6.229], [4.857, 0.524, 6.646], [4.173, 8.086, 7.255], [8.18, 5.158, 10.824], [3.883, 7.493, 8.749], [3.593, 0.827, 5.663], [8.358, 3.655, 10.202], [1.351, 5.86, 14.313], [8.992, 6.457, 11.382], [1.544, 5.079, 7.617], [6.196, 0.616, 5.748], [9.003, 1.319, 12.329], [3.38, 1.769, 12.815], [9.951, 7.248, 10.336], [0.556, 6.672, 5.89], [9.451, 0.489, 9.975], [2.24, 5.188, 11.982], [10.387, 0.167, 6.016], [2.803, 8.039, 6.395], [2.924, 4.26, 7.386], [7.433, 1.282, 11.865], [10.269, 0.291, 7.626], [5.099, 2.043, 22.416], [7.84, 2.017, 21.167], [6.143, 3.774, 23.839], [9.959, 3.815, 18.758], [1.868, 5.52, 24.816], [5.094, 5.498, 22.442], [6.806, 5.599, 17.315], [1.892, 5.804, 20.994], [6.909, 5.894, 19.406], [5.085, 0.206, 16.745], [2.298, 2.444, 18.935], [8.489, 7.421, 22.763], [9.554, 0.272, 24.594], [5.284, 8.908, 15.9], [8.465, 0.54, 18.909], [6.142, 0.274, 23.846], [8.34, 2.022, 24.94], [3.198, 7.272, 24.777], [7.031, 5.526, 23.221], [0.764, 2.348, 16.586], [3.306, 7.476, 21.099], [1.869, 9.018, 24.819], [4.13, 7.237, 22.996], [7.032, 2.023, 23.221], [1.891, 1.726, 20.914], [8.338, 5.516, 24.936], [7.77, 5.474, 21.244], [3.846, 6.522, 16.162], [4.746, 2.381, 19.776], [0.779, 0.194, 21.856], [9.555, 3.772, 24.581], [5.562, -0.166, 18.658], [6.554, 1.441, 19.594], [3.194, 0.27, 24.767], [0.117, 2.014, 23.878], [6.197, 7.565, 20.145], [7.032, 9.024, 23.224], [8.56, 3.738, 22.846], [2.651, 5.536, 22.946], [8.337, 9.018, 24.947], [0.116, 5.52, 23.88], [0.116, 9.018, 23.889], [6.141, 7.274, 23.848], [0.829, 3.767, 25.654], [4.107, 3.767, 22.943], [4.141, 0.267, 22.964], [4.946, 9.059, 20.159], [8.991, 3.749, 20.558], [10.197, 3.998, 16.945], [4.391, 3.943, 17.494], [9.554, 7.272, 24.59], [9.498, 7.016, 20.925], [3.196, 3.774, 24.766], [-0.017, 5.168, 20.972], [3.302, 0.006, 20.965], [2.652, 9.047, 22.996], [10.436, 2.296, 20.857], [6.096, 1.954, 17.499], [2.411, 7.181, 18.032], [5.086, 8.966, 22.393], [0.828, 0.272, 25.663], [9.443, 0.44, 20.938], [6.465, -0.126, 20.94], [9.748, 8.996, 20.608], [2.85, 3.773, 21.102], [1.868, 2.019, 24.814], [0.827, 7.266, 25.661], [8.565, 0.139, 22.801], [1.566, 8.969, 21.09], [5.046, 5.019, 19.859], [7.307, 3.662, 19.202], [2.644, 1.956, 22.903], [7.357, 0.172, 16.228], [6.375, 1.681, 13.011], [3.324, 8.637, 14.157], [10.524, -0.221, 16.816], [9.286, 8.472, 15.784], [8.523, 9.944, 17.309], [1.168, 7.475, 19.54], [7.997, 6.92, 16.33], [2.75, 5.307, 15.38], [3.91, 3.877, 19.18], [4.873, 2.53, 13.775], [5.788, 8.501, 12.975], [7.108, 10.229, 11.442], [4.707, 4.001, 12.44], [1.358, 8.0, 16.531], [2.588, 5.361, 19.076], [3.06, 0.351, 17.092], [4.982, 7.765, 14.513], [3.284, 3.766, 14.819], [0.792, 7.331, 21.974], [1.004, 0.254, 19.377], [4.664, 1.338, 15.157], [9.374, 5.754, 16.143], [1.55, 1.114, 17.76], [1.618, 5.058, 16.731], [4.011, 6.123, 13.684], [3.714, 8.42, 18.614], [6.648, 3.618, 16.816], [6.813, 6.887, 14.924]]}, "run_times": ["melt and quench of 2 cells with the learned potential PET-MAD, 64 runs (173 atoms): 2,499 to 8,274 s each on 4 vCPUs (AMD EPYC, Intel Xeon).", "r²SCAN relaxation, 127 runs (173 atoms): 129 to 1,338 s each on 16 vCPUs (AMD EPYC, Intel Xeon).", "HSE06 single point, 4 runs (173 atoms): 445 to 1,099 s each on 16 vCPUs (AMD EPYC, Intel Xeon)."]}